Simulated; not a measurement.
{"formula": "Cs2GeCl6", "space_group": "Fm-3m", "property": "Bader charges", "method": {"name": "r²SCAN+rVV10, with Bader's analysis of the density", "program": "our DFT code", "known_error": "In our tests on over 100 crystals, our DFT code's and VASP's mean charges of an element differed by 0.01 e in the median, and by about 0.3 e at most, in perchlorates, where our DFT code's match a calculation with all the electrons."}, "notes": ["A Bader charge is not an oxidation state: in a salt it's usually smaller, and in an alloy it also counts how the atoms share the space.", "Our own script averages the atoms' charges, and gives any maximum of the density on a bond between two like atoms of a non-metal or metalloid to those atoms.", "The remaining notes are on the crystal's structure and ground state.", "The gap of a halide in r²SCAN+rVV10 is typically 25 to 35% too narrow, by our tests."], "structure": {"cell": {"a": 10.147}, "sites": [["Cs", "8c", 0.25, 0.25, 0.25], ["Ge", "4a", 0, 0, 0], ["Cl", "24e", 0.2281, 0, 0]], "relaxed_in": "r²SCAN+rVV10", "starting_structure": "a measured one from the Crystallography Open Database"}, "values": {"mean_charges_e": {"Cs": 0.87, "Ge": 1.93, "Cl": -0.61}, "mean_basin_volumes_Å3": {"Cs": 35.0, "Ge": 8.9, "Cl": 30.1}}, "ground_state": {"method": "r²SCAN+rVV10", "program": "our DFT code", "energy_above_hull_meV_per_atom": 0, "magnetic_order": "none"}, "run_times": {"this_property": ["Our DFT code, r²SCAN+rVV10 single point with Bader charges (9 atoms, 6×6×6 k-mesh): 15 s on 4 vCPUs (AMD EPYC)."]}}